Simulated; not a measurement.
{"film": "amorphous In–Ga oxide (In:Ga = 3:1)", "defect": "one added H", "series": "Added H atoms in amorphous In–Ga oxide (In:Ga = 3:1), from site to site", "method": "Plane-wave PAW DFT in our DFT code, at the one k-point (¼, ¼, ¼) and at the film's own fixed lattice. r²SCAN found the structures, with the middle of a smooth cutoff at 330 eV in the searches and then at 540 eV. HSE06, DD-PBE0 and HISS are single points at those structures, at 510 eV. DD-PBE0 has 1/ε∞ = 0.255 of exact exchange, by the film's calculated ε∞, and HISS is a double range-separated hybrid. An even number of electrons was relaxed without spin, and then tested for a lower magnetic state in r²SCAN, but in the hybrids only at saddles with a narrow gap. \"HSE06, relaxed\" is no single point, but has each structure converged again in HSE06. At each charge DFT relaxed starting structures about the site, and for a full shell that stayed there a learned potential proposed more. The lowest form at the site was taken, which needn't be the lowest in the cell. Where hops were searched, it then settled, step by step, into any lower minimum that it reaches with its electrons kept, either over less than 0.2 eV or, if that minimum is no hop away, by a way no higher than its lowest hop. Values are for the settled form unless they say otherwise. H was searched throughout one sphere, of radius 3.5 Å about an O, so its forms lie at different places. At +1 it's a hydroxyl. At −1 it was searched as H⁻ on metal, and separately as a hydroxyl beside two electrons that metals trap within 4.2 Å of the H, and a level takes the lower of those in each method unless it says otherwise. That second search mostly began by drawing two metals together as the O between them made way. It had no learned potential, hops or settling, so how fast its form arises is unknown, and charge 0 wasn't started from it. A formation energy has the Fermi level at the conduction edge, counts O from ½O₂ and H from ½H₂ at rest, and has Kumagai and Oba's correction for a charge's images. A level (q/q′) is the Fermi level at which those charges tie. Levels are counted from the same method's conduction edge in the perfect cell, with its atoms at rest, so a negative one is in the gap and a positive one in the band. That edge is at Γ, from a 2×2×2 mesh. Electrons that spread over more than a quarter of the atoms are the band's, and give no value. Atoms' shares and charges, lengths and harmonic wavenumbers are r²SCAN's. A free energy adds the ideal gas and three modes for each atom that comes or goes, and no other change in the film's vibrations or edges. To see whether the glass itself had relaxed, each full shell's form was undone, with any missing O put back in the best of up to 25 holes. A form one hop away wasn't, and may include such a gain. It's the end of one of the lowest few hops, and others may end lower. In, Ga and Zn count as bonded to O within 2.65, 2.35 and 2.5 Å, and to H within 2.45, 2.2 and 2.25. A bond to O is broken or made if it passes that by 0.15 Å on both sides. Coordinates are in Å from the O, the vacant site, the H or the middle of two H.", "film's_making": "The film is modelled by 8 cubic, periodic and stoichiometric cells of 180 atoms, with no surface and no hydrogen of their own. A learned potential cooled each from a melt, at 10 K/ps from 1,900 to 700 K, at no pressure. r²SCAN relaxed the cells to zero pressure, though a cube keeps a shear stress of about 1 GPa, and aged them: it put a vacancy (neutral, and +2) or a proton at each O, or a hydride beside each metal atom, relaxed, undid that and relaxed again, and kept any form that was over 0.04 eV lower with no O–O or metal–metal bond. A wider search can still find lower ones. A sputtered or ALD film isn't made so, and its structure may differ.", "known_errors": "At 34 sites r²SCAN's search was repeated with twice the effort and another seed. Of their 60 forms, 49 kept their energy within 0.05 eV. Seven came out lower, by up to 0.4 eV (about 30% of r²SCAN's gap), and four higher, by up to 0.75. Forms in five compositions were relaxed again in cells eight times as large, in r²SCAN at the lower cutoff and with no new search. Some bare vacancies then gave their electrons to the band, and fell by 0.4 to 1.5 eV (30% of r²SCAN's gap or more), so the small cell can hold forms that a film wouldn't. They were all three neutral ones whose filled level lay within 0.3 eV of the conduction edge, three of 13 from there to 0.7, and seven of nine at +1 within 0.6, but none of 13 deeper forms. With electrons kept at the defect, 39 levels moved by 0.05 eV (root mean square; 4% of that gap), and 81 formation energies by 0.06, but 20 others, in which more than five atoms move over 0.5 Å, by 0.18 (15%). At the same structures, 16 r²SCAN levels differed in VASP by 0.04 eV, and 40 formation energies by 0.07 (root mean squares; 3 and 5% of the gap). From each method's conduction edge, 29 levels lay on average 0.57 eV higher in r²SCAN than in the RPA with G₀W₀'s edge, and 0.40 higher in HSE06 (19 and 14% of G₀W₀'s gap). DD-PBE0's and HISS's differed from the RPA's by 2 and 5% of it (root mean squares), though their gaps are 17% wider. Those tests were made before the hydroxyl was searched at −1. With about twice the starts its energy stayed within 0.05 eV at 17 of 24 sites, fell at six, by up to 0.3 eV (about 25% of r²SCAN's gap), and rose at one, by 0.4. A site then also starts from the whole cell's other minima, which lowered about one in eight, by a median of 0.3 eV and up to 1.2. Others may be missed by as much. In cells eight times as large, 20 forms with two electrons trapped beside one H were relaxed again too. Five of the nine whose filled level lay over r²SCAN's conduction edge or within 0.3 eV of it gave them to the band, but none of 11 deeper ones. With their electrons kept, their levels moved by 0.05 eV (root mean square; 3% of r²SCAN's gap). With the hydroxyl, 13 r²SCAN levels differed in VASP by 0.02 eV (2% of the gap), and 11 lay on average 0.57 eV over the RPA's, HSE06's 0.36 over, DD-PBE0's 0.04 under and HISS's 0.06 over (19, 12, 1 and 2% of G₀W₀'s gap). The correction for images puts its whole charge at the H, which by a model of two point charges lowers its level by about 0.02 eV.", "lab_check": "We found no measured thermodynamic level or formation energy of this defect in an amorphous film, so those and their trends with composition are unchecked. r²SCAN and HSE06 make H a shallow donor in crystalline ZnO, In₂O₃ and β-Ga₂O₃, as H or muonium is observed to be, while DD-PBE0 and HISS put its (+1/−1) level 0.3 eV under β-Ga₂O₃'s conduction edge. In dense amorphous InGaZnO₄ each method makes the lowest H⁺ stabler than the lowest H⁻ up to the conduction edge, in all eight cells, and in HSE06 no neutral atom was stable at any of 58 sites, as measured carriers and muons imply. A hydroxyl beside two trapped electrons, which was searched after that check, is stabler than the cell's lowest H⁺ at the edge in one of them in DD-PBE0 and HISS, and in none in r²SCAN or HSE06. With no bar set, H⁻'s filled level there (at the 50 or so sites where it stood out from the valence band) was on average 27% shallower in HSE06 than a measured state that grows with H but may be OH's, and 3 to 6% deeper in HISS and DD-PBE0. Five of hydrogen's harmonic wavenumbers in crystalline ZnO and In₂O₃ were 5.3% from measured ones in r²SCAN (root mean square, with the stretches' anharmonicity taken out), which just misses our bar of 5%. HSE06's gap of amorphous InGaZnO₄ is 21% under measured ones, and DD-PBE0's and HISS's are 8 to 9% over.", "cell": {"atoms": "In54 Ga18 O108", "side_Å": 13.26, "film's_density_g/cm³": 6.51}, "site": "cell 7, site 149, an O that was chosen at random, apart from its cell's others", "cell's_gap_eV": {"r²SCAN": 1.27, "HSE06": 2.28, "DD-PBE0": 3.02, "HISS": 3.25, "HSE06, relaxed": 2.34}, "calculated_static_permittivity_in_the_correction": 15.0, "charges": [{"charge": "+1", "starting_structures": "54, of which 6 went to another place or bonding", "hydrogen_is": "a hydroxyl", "hydrogen": [{"nearest_O_Å": 0.988, "next_O_Å": 1.94, "between_those_O_Å": 2.92, "nearest_O's_metals": "Ga at 1.97 Å (5 O), In at 2.13 Å (4 O), In at 2.60 Å (6 O)", "Bader_charge_e": 0.62}], "from_the_chosen_site_Å": 3.45, "film's_change": {"furthest_move": "O by 0.29 Å"}, "atoms_within_3.5_Å_xyz": "H 0.00 0.00 0.00; O -0.47 -0.86 0.07; O 0.79 1.71 -0.46; Ga 0.13 -1.82 1.68; In -0.09 -1.90 -1.76; O 1.91 -1.12 1.40; O -2.28 1.09 -0.77; In -1.13 2.69 -0.04; O 0.09 -0.29 -2.96; In -2.94 -0.31 0.70; In 1.50 1.19 -2.38; O -1.72 -1.68 2.26; O -2.29 0.95 2.22", "H's_wavenumbers_cm⁻¹": [3317, 1105, 883], "formation_energy_eV": {"r²SCAN": -1.12, "HSE06": -0.96, "DD-PBE0": -0.64, "HISS": -0.57, "HSE06, relaxed": -0.93}, "of_which_the_images'_correction_in_r²SCAN_eV": 0.1, "a_lower_form_one_hop_away": {"hop": "the proton moves to another O", "barrier_in_r²SCAN_eV": 0.51, "formation_energy_eV": {"r²SCAN": -1.32, "HSE06": -1.24, "DD-PBE0": -0.92, "HISS": -0.93, "HSE06, relaxed": -1.2}}}, {"charge": "0", "searched_without": "any start from the hydroxyl beside trapped electrons, which with one electron may be a form too, and the lowest", "starting_structures": "2, of which 2 gave electrons to the conduction band", "no_form": "r²SCAN found none here, and the hybrids weren't tried."}, {"charge": "−1", "searched_as": "H⁻ on metal", "starting_structures": "45, of which 7 went to another place or bonding and 15 gave electrons to the conduction band", "hydrogen_is": "H on metal", "hydrogen": [{"nearest_O_Å": 2.301, "its_metals": "Ga at 1.55 Å (3 O), In at 2.28 Å (5 O)", "Bader_charge_e": -0.36}], "from_the_chosen_site_Å": 2.46, "film's_change": {"furthest_move": "In by 0.78 Å", "move_over_0.5_Å": "2 In and 2 O", "bonds_broken": "1 In–O and 2 Ga–O", "bonds_made": "2 In–O"}, "atoms_within_3.5_Å_xyz": "H 0.00 0.00 0.00; Ga -0.93 -0.91 -0.85; In 1.65 -1.56 -0.15; O 1.89 0.23 -1.29; O -0.38 1.56 1.69; O -0.07 -2.24 1.15; O -2.58 -0.83 0.03; O -1.53 -0.10 -2.37; O 0.12 -2.40 -1.52; In -2.39 0.78 1.60; Ga -0.46 -1.73 2.87; O -2.83 1.85 -0.14; In 0.35 3.35 0.93", "H's_wavenumbers_cm⁻¹": [1913, 802, 736], "highest_filled_Kohn–Sham_level_with_over_8%_on_H,_where_near_or_over_the_valence_edge_eV": {"r²SCAN": -0.78, "HSE06": -1.63, "DD-PBE0": -2.36, "HISS": -2.48, "HSE06, relaxed": -1.7}, "formation_energy_eV": {"r²SCAN": 1.81, "HSE06": 1.63, "DD-PBE0": 1.29, "HISS": 1.14, "HSE06, relaxed": 1.58}, "of_which_the_images'_correction_in_r²SCAN_eV": 0.09, "to_add_for_a_free_energy_eV": {"for its H, against 0.05 bar of H₂": {"100 °C": 0.33}}}, {"charge": "−1", "searched_as": "a hydroxyl beside two trapped electrons", "starting_structures": "96, of which 62 gave electrons to the conduction band, 6 trapped their charge elsewhere in the film and 3 went to another place or bonding", "hydrogen_is": "a hydroxyl", "hydrogen": [{"nearest_O_Å": 0.977, "next_O_Å": 1.99, "between_those_O_Å": 2.63, "nearest_O's_metals": "Ga at 1.85 Å (4 O), In at 2.27 Å (6 O), In at 2.40 Å (6 O)", "Bader_charge_e": 0.62}], "trapped_electrons": {"of_the_highest_filled_level": "Ga with 3 O has 17% (and gains 0.58 e), In with 5 O has 5% (and gains 0.16 e)", "closest_of_those_metals": "Ga–In at 2.96 Å, against 4.70 in the perfect film"}, "from_the_chosen_site_Å": 0.75, "film's_change": {"furthest_move": "Ga by 2.32 Å", "move_over_0.5_Å": "1 Ga, 2 In and 1 O", "bonds_broken": "1 In–O and 3 Ga–O", "bonds_made": "3 In–O and 1 Ga–O"}, "atoms_within_3.5_Å_xyz": "H 0.00 0.00 0.00; O -0.86 0.13 0.45; O 0.52 1.11 -1.57; Ga -1.65 -1.53 0.63; O 1.58 -1.17 1.42; In -1.69 1.57 -1.29; O -0.70 -2.58 -0.47; In -0.67 1.75 2.03; O 1.93 -1.52 -1.38; Ga 1.81 2.25 -0.92; O -1.12 2.83 0.30; In 1.17 -0.10 -3.11; In 3.24 -0.71 0.15; O -2.54 -0.11 -2.20; O 1.40 2.33 2.00; In 1.25 -3.19 0.12", "H's_wavenumbers_cm⁻¹": [3548, 1051, 641], "trapped_electrons'_Kohn–Sham_level_eV": {"r²SCAN": 0.42, "HSE06": 0.21, "DD-PBE0": -0.37, "HISS": 0.08}, "formation_energy_eV": {"r²SCAN": 0.51, "HSE06": 0.54, "DD-PBE0": 0.29, "HISS": 0.62}, "of_which_the_images'_correction_in_r²SCAN_eV": 0.06, "to_add_for_a_free_energy_eV": {"for its H, against 0.05 bar of H₂": {"100 °C": 0.44}}, "relaxed_at_+1,_in_r²SCAN_at_the_lower_cutoff": {"over_the_form_given_at_+1_eV": 0.22, "film's_furthest_atom_from_its_first_place_Å": 2.14}}], "level_(+1/−1)_from_the_conduction_edge_eV": {"r²SCAN": 0.81, "HSE06": 0.75, "DD-PBE0": 0.47, "HISS": 0.6}, "that_level_with_each_form_at_−1_eV": {"searched as H⁻ on metal": {"r²SCAN": 1.46, "HSE06": 1.3, "DD-PBE0": 0.97, "HISS": 0.86, "HSE06, relaxed": 1.25}, "searched as a hydroxyl beside two trapped electrons": {"r²SCAN": 0.81, "HSE06": 0.75, "DD-PBE0": 0.47, "HISS": 0.6}}, "that_level_with_the_lower_forms_one_hop_away_eV": {"r²SCAN": 0.91, "HSE06": 0.89, "DD-PBE0": 0.6, "HISS": 0.77}, "stable_charge_at_the_conduction_edge,_before_any_hop": {"r²SCAN": "+1", "HSE06": "+1", "DD-PBE0": "+1", "HISS": "+1"}, "those_methods_agree_on_it": true, "notes": ["In the first form at −1, the film doesn't go back once the defect is undone, but in r²SCAN stays 0.20 eV over where it began.", "In the second form at −1, in r²SCAN, HSE06 and HISS, the highest filled level lies over the conduction edge or within 0.3 eV of it, so in a larger cell the band may take its electrons.", "In the second form at −1, relaxing in HSE06 led to another structure, with a move of 0.7 Å, so that has no value.", "In the second form at −1, the film doesn't go back once the defect is undone, but in r²SCAN stays 0.54 eV over where it began."], "note_on_the_runs": "A run of rough relaxations has up to four, with the time of all and the steps of the longest.", "run_times": ["rough r²SCAN relaxations of a search, in our DFT code, 28 runs (180 to 181 atoms): 56 to 751 s each on 8 vCPUs (AMD EPYC, Intel Xeon).", "relaxations with a learned potential, and not DFT, 2 runs (181 atoms): 8 to 9 s each on one shared H100.", "rough r²SCAN relaxations of a search, in our DFT code, 29 runs (180 to 181 atoms): 160 to 2,845 s each on 4 vCPUs (AMD EPYC, Intel Xeon).", "r²SCAN relaxation and single point, in our DFT code, 5 runs (180 to 181 atoms): 186 to 660 s each on 8 vCPUs (AMD EPYC, Intel Xeon).", "single points in HSE06, DD-PBE0, HISS, with the search for lower states, in our DFT code, 2 runs (181 atoms): 45 s each on one H100.", "HSE06 relaxation and single point, in our DFT code, 2 runs (181 atoms): 25 to 26 s each on one H100.", "r²SCAN force constants by finite differences, in our DFT code, 3 runs (181 atoms): 210 to 1,013 s each on 8 vCPUs (AMD EPYC, Intel Xeon).", "the molecule H₂ in each method, in our DFT code (2 atoms): 44 s on one H200.", "single points in HSE06, DD-PBE0, HISS, with the search for lower states, in our DFT code (181 atoms): 2,531 s on 16 vCPUs (Intel Xeon).", "HSE06 relaxation and single point, in our DFT code (181 atoms): 2,624 s on 16 vCPUs (Intel Xeon).", "rough r²SCAN relaxations of a search, in our DFT code (180 atoms): 9 s on one H200.", "r²SCAN relaxation and single point, in our DFT code (180 atoms): 24 s on one H200.", "single points in HSE06, DD-PBE0, HISS, with the search for lower states, in our DFT code (180 atoms): 54 s on one H200.", "HSE06 relaxation and single point, in our DFT code (180 atoms): 24 s on one H200.", "single points in r²SCAN, HSE06, DD-PBE0, HISS, with the search for lower states, in our DFT code (180 atoms): 154 s on one H200.", "single points in HSE06, with the search for lower states, in our DFT code (180 atoms): 47 s on one H200."]}